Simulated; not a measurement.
{"formula": "Sr3FeRhO6", "space_group": "R-3c", "property": "band gap and magnetic moments under pressure", "method": {"name": "r²SCAN+U (U = 2.5 eV on Fe), from cells of slightly less and more volume with the shape and atoms relaxed, at 0 K", "program": "dft", "known_error": "In our tests of r²SCAN on nine mostly stiff crystals without moments, the gap's dE/d ln V was on average 1.0 eV from the measured one and its dE/dP 7 meV per GPa, though a soft crystal's error per GPa can be many times that, and those tests say nothing of a magnet's slopes."}, "notes": ["The remaining notes are on the crystal's structure and ground state.", "In our tests on oxides, the gap in r²SCAN with a U missed measured ones by 0.5 eV on average, and was about as often too wide as too narrow.", "r²SCAN+U can choose the wrong magnetic order, or give one to a crystal that really has none."], "caution": "Some of these results are doubtful; see the notes after them.", "values": {"gap_slope_with_pressure_meV_per_GPa": 7.3, "gap_slope_with_log_volume_eV": -0.92, "least_direct_gap_slope_with_log_volume_eV": -0.92, "log_moment_slope_with_log_volume": 0.01, "hydrostatic_bulk_modulus_GPa": 127}, "structure": {"cell": {"a": 9.599, "c": 10.982}, "sites": [["Sr", "18e", 0.3702, 0, 0.25], ["Fe", "6a", 0, 0, 0.25], ["Rh", "6b", 0, 0, 0], ["O", "36f", 0.0198, 0.1704, 0.3786]], "relaxed_in": "r²SCAN+U (U = 2.5 eV on Fe)", "starting_structure": "a guess, made by putting other elements into another crystal's structure, and relaxing or resizing it with learned potentials"}, "ground_state": {"method": "r²SCAN+U", "program": "dft", "energy_above_hull_meV_per_atom": 0, "band_gap_eV": 1.61, "magnetic_order": "ferromagnetic", "kind_of_order_is_decided_in_this_method": false}, "notes_on_the_results": {"notes": ["With 2% less and more volume (steps of 0.02 in ln V), and the shape and atoms relaxed, in the same magnetic order, the pressure changes by +2.64 and −2.42 GPa, which is a bulk modulus of 127 GPa. Each 1% of volume changes a by 0.35% and c by 0.29%.", "The r²SCAN+U gap changes by +18 meV when squeezed and by −19 meV when stretched, so dE/d ln V is −0.92 eV and dE/dP is 7.3 meV per GPa.", "The gap stays direct, so the least direct gap has nearly the same slope.", "The integral of the spin density's size, which is 0.46 μB per atom, changes by −0.03% when squeezed and by +0.03% when stretched, so d ln m/d ln V is 0.01. The net moment doesn't change.", "A slope of under 1 eV in the volume is within the method's error, so even its sign is unsure.", "The remaining notes are on the crystal's structure and ground state.", "The magnetic order is undecided, since the lowest states are too close to rank with confidence.", "The gap depends on the order: in r²SCAN+U and on the same k-points, another state, with opposed spins and no net moment, has a gap that is 0.13 eV wider."]}, "run_times": {"this_property": ["r²SCAN+U relaxation in a fixed cell, 5 runs (22 atoms, 128 k-points, spin-polarised): from 10 s (1 step) to 55 s (4 steps) on 16 vCPUs, summing to 2.8 min.", "r²SCAN+U single point with band energies, 3 runs (22 atoms, 128 k-points, bands at 24 k-points, spin-polarised): 10 to 15 s each on 16 vCPUs (AMD EPYC), summing to 36 s.", "Together these used 55 vCPU-minutes."]}}